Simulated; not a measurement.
{"formula": "BiCuOTe", "space_group": "P4/nmm", "property": "a calculation that gave no result", "of": {"calculation": "a search for hops corrected in HSE06", "settings": {"ion": "Cu", "by": "vacancy", "directions": 1}}, "method": {"name": "a search for hops corrected in HSE06, for the crystal as relaxed in r²SCAN", "program": "dft"}, "notes": ["The remaining notes are on the crystal's structure and ground state.", "r²SCAN puts Cu's and Ag's filled d levels too high, so such a compound's gap is typically 0.6 to 1.1 eV too narrow, and can close."], "structure": {"origin_choice": 2, "cell": {"a": 4.026, "c": 9.644}, "sites": [["Bi", "2c", 0.25, 0.25, 0.3741], ["Cu", "2a", 0.75, 0.25, 0], ["O", "2b", 0.75, 0.25, 0.5], ["Te", "2c", 0.25, 0.25, 0.8219]], "relaxed_in": "r²SCAN", "starting_structure": "a calculated one from the Materials Project"}, "ground_state": {"method": "r²SCAN", "program": "dft", "energy_above_hull_meV_per_atom": 24, "magnetic_order": "none"}, "notes_on_the_results": {"notes": ["No barrier is given for Cu by vacancies, since HSE06's saddle wasn't reached in 10 steps. The search ran in the learned potential PET-MAD, in a supercell of 64 atoms that repeats every 11.4 Å, with the crystal's lattice held. The vacancy is made by removing Cu⁺, against a uniform background charge. The lattice is r²SCAN's, and HSE06's own could give another barrier. r²SCAN by the DFT code ran first, and put the saddle that seems to limit the path at 0.15 eV, with no correction for the cell's size. That isn't HSE06's value. r²SCAN's forces were already small for the vacancy, which it left as the potential had relaxed it. Energies are counted from the vacancy's lowest form, and the potential's values, with the same correction for the cell's size, are in brackets. Those values and all of the potential's other figures below come from structures that the potential relaxed and DFT didn't. The hop calculated in HSE06 is one of 2.85 Å along ⟨110⟩, with its saddle at 0.39 eV (0.22). DFT's steps broke off before they had settled the saddle at 0.39 eV, so that energy is only the last step's, and is no result. The potential's own energies, on structures that it relaxed and DFT didn't, give 0.22 eV. Taken as they stand, DFT's give a path in the ab plane at 0.39 eV, which includes −0.02 eV for the cell's size, from structures that the potential relaxed and DFT didn't. That figure comes from a run that broke down, so it is no result. In the supercell the potential has 0.24 eV for the saddle that limits its own easiest path, and on the same structures, with no atom moved, a second potential, PET-OMat, has 0.18 eV.", "The remaining notes are on the crystal's structure and ground state.", "Spin–orbit coupling takes the ground state's density of states at the Fermi level from 0.00 to 0.04 per eV per atom."]}, "run_times": {"this_calculation": ["HSE06 single point (8 atoms, 72 k-points): 12 s on 16 vCPUs (AMD EPYC).", "HSE06 single point, 14 runs (63 atoms, 4 k-points, charged cell): from 43 s to 1.7 min (spin-polarised) on 32 vCPUs (AMD EPYC), summing to 15 min.", "r²SCAN single point (8 atoms, 72 k-points): 6 s on 4 vCPUs (AMD EPYC).", "r²SCAN single point, 3 runs (63 atoms, 75 k-points, charged cell): 58 s to 3.4 min each on 16 vCPUs (AMD EPYC), summing to 7.8 min.", "The learned potential PET-MAD, relaxations and nudged elastic bands for a vacancy's hops, then single points of the smaller cell in PET-OMat (63 atoms, at least 2 paths, minima and saddles relaxed again with 319 atoms): 2.3 min on 16 vCPUs (AMD EPYC).", "The learned potential PET-MAD, finite-difference Hessian to precondition DFT's steps, 2 runs (63 atoms): 64 to 65 s each on 4 vCPUs (AMD EPYC).", "Together these used 11 vCPU-hours."]}}